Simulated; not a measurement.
{"formula": "Ba3(BO3)2", "space_group": "R-3c", "property": "dielectric response", "method": {"name": "r²SCAN perturbation theory, at 0 K", "program": "dft", "known_error": "In our tests against measurements, in r²SCAN, electronic permittivities of main-group and closed-shell compounds were typically 4% too high (65 crystals), and static ones under 20 were 4% off (85, mostly measured at room temperature)."}, "notes": ["The indices and the reflectance, at normal incidence, hold well below the gap and above the vibrations, and the polarisability is by Clausius and Mossotti's relation. A single permittivity is a mean over directions, and the single index and the reflectance follow from the mean electronic permittivity. The principal indices are listed lowest first, and the birefringence is their spread.", "Tensors have x along a and y in the plane of a and b, and a Born tensor is that of the atom at its site's listed position, with a row for each direction of the field.", "The listed frequencies are harmonic, at Γ and transverse, with each degenerate set given once. Stability away from Γ wasn't calculated.", "The remaining notes are on the crystal's structure and ground state.", "The gap in r²SCAN is typically 20 to 30% too narrow, by our tests."], "caution": "Some of these results are doubtful; see the notes after them.", "structure": {"cell": {"a": 9.518, "c": 13.515}, "sites": [["Ba", "18e", 0.3487, 0, 0.25], ["B", "12c", 0, 0, 0.114], ["O", "36f", 0.0059, 0.1491, 0.3864]], "relaxed_in": "r²SCAN", "starting_structure": "a calculated one from the Materials Project"}, "values": {"static_permittivity": 11.1, "electronic_permittivity": 3.11, "ionic_permittivity": 8.01, "refractive_index": 1.76, "principal_refractive_indices": [1.665, 1.813, 1.813], "birefringence": 0.148, "reflectance_below_the_gap": 0.077, "electronic_polarisability_Å3_per_formula_unit": 17.4, "static_permittivity_tensor": [[9.77, 0, 0], [0, 9.77, 0], [0, 0, 13.8]], "electronic_permittivity_tensor": [[3.29, 0, 0], [0, 3.29, 0], [0, 0, 2.77]], "born_charges_e": [{"site": "Ba", "mean": 2.66, "tensor": [[2.8, 0, 0], [0, 2.88, -0.01], [0, -0.03, 2.29]]}, {"site": "B", "mean": 2.01, "tensor": [[2.81, 0.02, 0], [-0.02, 2.81, 0], [0, 0, 0.42]]}, {"site": "O", "mean": -2.0, "tensor": [[-2.21, 0.3, -0.13], [0.3, -2.51, 0.21], [-0.08, 0.15, -1.28]]}], "infrared_active_frequencies_cm-1": [65, 93, 118, 138, 192, 207, 234, 241, 269, 582, 597, 714, 879, 1182, 1208], "permittivity_that_each_adds": [0.37, 2.16, 0.01, 1.48, 0.29, 2.18, 0.71, 0.0, 0.36, 0.03, 0.01, 0.05, 0.0, 0.25, 0.11], "other_optical_frequencies_cm-1": [14, 91, 92, 100, 129, 138, 148, 150, 152, 170, 171, 188, 235, 249, 263, 271, 279, 574, 590, 731, 747, 759, 884, 889, 889, 1179, 1198], "highest_polar_longitudinal_frequency_cm-1": 1292}, "measured": ["Measured on Ba3(BO3)2 (phase not stated): refractive index 1.768 (at 589 nm, greatest principal value).", "Measured on Ba3(BO3)2 (phase not stated): refractive index 1.756 (at 589 nm, least principal value)."], "ground_state": {"method": "r²SCAN", "program": "dft", "energy_above_hull_meV_per_atom": 7, "magnetic_order": "none"}, "notes_on_the_results": {"notes": ["Of the 8.01 that the ions add to the mean permittivity, 2.18 comes from the vibration at 207 cm⁻¹ (kinetic energy 77% O and 15% Ba), 2.16 from that at 93 cm⁻¹ (69% Ba and 25% O) and 1.48 from that at 138 cm⁻¹ (53% Ba and 38% O). The lowest vibration that adds 0.1 or more is at 65 cm⁻¹ (91% Ba), and adds 0.37. The polar vibrations' mean frequency, weighted by what each adds and taken over inverse squares, is 127 cm⁻¹.", "The lowest optical vibration's kinetic energy is 83% Ba and 17% O, and the highest one's 76% B and 24% O.", "The lowest frequency is too near zero to tell whether the crystal would distort, since for such a vibration a real one under 20 cm⁻¹ can't be told from an imaginary one.", "The structure's symmetry forbids piezoelectricity.", "The remaining notes are on the crystal's structure and ground state.", "The crystal lies 7 meV per atom above another structure of this formula, one from our own calculations in space group C2/c."]}, "run_times": {"this_property": ["r²SCAN DFPT Γ-point phonons, permittivity and Born charges with their ground state (22 atoms, 32 k-points, further k-points of its own for the field's response): 30 s on 16 vCPUs (AMD EPYC)."]}}